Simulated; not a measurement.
{"formula": "RbCe2Cl6", "space_group": "C2/c", "property": "magnetic ordering temperature, exchange couplings and magnons", "method": {"name": "r²SCAN+U (U = 1 eV on Ce) fit to collinear orders' energies, with a classical Monte Carlo", "program": "The DFT code and UppASD 6.0.2", "known_error": "Our tests had too few crystals with such spins to give its error."}, "notes": ["These values belong to the calculated collinear order, which may well not be the real one, and another order would have others.", "The Curie–Weiss temperature is much rougher than an ordering temperature, and can have the wrong sign where couplings compete.", "With the same couplings, quantum spins S would have mean-field and Curie–Weiss temperatures (S + 1)/S times as large as these classical ones.", "With a U the couplings and magnons may still be too strong. Classical spins order too low, which can hide that in the temperature.", "The remaining notes are on the crystal's structure and ground state.", "In our tests on UO₂, CeO₂ and CeF₃, the gap in r²SCAN+U was about 1 to 3 eV too narrow (against the measured gaps in Chen and Kaltsoyannis, J. Phys. Chem. C 126, 11426, 2022; Lukens et al., Chemical Science, 2023; and Itoh et al., Journal of Luminescence, 2009).", "r²SCAN+U can choose the wrong magnetic order, or give one to a crystal that really has none."], "caution": "Some of these results are doubtful; see the notes after them.", "values": {"curie_temperature_K": null}, "structure": {"cell": {"a": 17.839, "b": 8.968, "c": 8, "beta": 103.08}, "sites": [["Rb", "4e", 0, 0.1773, 0.25], ["Ce", "8f", 0.2418, 0.0044, 0.871], ["Cl", "8f", 0.1216, 0.0009, 0.0603], ["Cl", "8f", 0.1754, 0.3143, 0.3397], ["Cl", "8f", 0.1764, 0.3174, 0.8353]], "relaxed_in": "r²SCAN+U (U = 1 eV on Ce)", "starting_structure": "a guess, made by putting other elements into another crystal's structure, and relaxing or resizing it with learned potentials"}, "ground_state": {"method": "r²SCAN+U", "program": "dft", "energy_above_hull_meV_per_atom": 0, "magnetic_order": "ferromagnetic", "kind_of_order_is_decided_in_this_method": false}, "notes_on_the_results": {"notes": ["The fit is too poor for any of the figures below to be given as a value. Such a misfit comes from couplings of more than two spins, from orbitals that are filled differently in different orders, or from longer couplings than could be fitted.", "The couplings are from the energies of collinear orders, with the relaxed crystal held. 20 runs were made, in cells of up to 36 atoms, of which 1 is left out, for moments that changed their sizes or directions. The k-meshes have 18 to 48 points. The order's distortion, which is averaged out of the structure, is left out of these runs too. It lowers the calculated order, so the model can understate that order's stability and its ordering temperature.", "They are fitted to E = −Σ J e·e over pairs of unit vectors, so a positive J favours parallel spins. There are 8 couplings, out to 8.4 Å, which take in those of longer bonds. Of the couplings, 7 are too small to tell from none, and taken as none. The fit has no separate term for one bond within that reach, at 8.00 Å, so its coupling is either missing or taken in by others. The fit misses the energies by 10 meV per spin, where those energies span 74 meV per spin. The spins are Ce 1.5 μB, by the orders' net moments. Spin–orbit coupling is left out, and the functional describes the f moments of Ce badly, so what follows may be far from the truth.", "The chief couplings in meV, each with the first atom's number of such neighbours: Ce–Ce +28.9 (2 at 4.00 Å).", "All of one atom's couplings add up to: Ce +57.9 meV.", "In the model this order is stable against every small turn, so no spiral, canting or other order lies lower.", "In a classical Monte Carlo (UppASD) it orders at 7.0 K, against 224 K in mean field. Its couplings of over a twentieth of the strongest join the spins only into chains. The Monte Carlo's figure then rests on what little holds the order together, and on the shape of the sample that was simulated, so it isn't given as a value. Whether and where the real crystal orders would also depend on quantum fluctuations and on the anisotropy, which is left out. The Curie–Weiss temperature is +224 K for these classical spins.", "Magnons, by UppASD's linear spin-wave theory without anisotropy: their band is 154 meV wide, and some spins twist almost freely, at least in one direction, so no stiffness is given for the long waves.", "The remaining notes are on the crystal's structure and ground state.", "The lowest calculated mixture of competing phases rests on the fitted energy of Ce, with which that metal's compounds are usually off by 0.1 eV for each of its atoms, and seldom by over 0.3. Alloys and other metal-rich compounds of Ce are left out in r²SCAN+U, and one of them might lower the mixture.", "The magnetic order is undecided, since an order that lay near or below parallel spins in rougher runs has no final run on this structure.", "A distortion to a lower symmetry strains the crystal by up to 0.5% and shifts atoms by up to 0.06 Å, which is averaged out in the structure that is given."]}, "run_times": {"this_property": ["r²SCAN+U single point, 20 runs (spin-polarised): from 3.2 min (18 atoms, 48 k-points) to 2.9 h (36 atoms, 24 k-points) on 16 vCPUs, summing to 14 h.", "r²SCAN+U single point, with its SCF unconverged, 7 runs (spin-polarised): from 10 min (36 atoms, 18 k-points) to 4.0 h (36 atoms, 24 k-points) on 16 vCPUs, summing to 6.8 h.", "UppASD, classical Heisenberg Monte Carlo temperature scan with the model's ground state and spin waves (8 spins and 8 couplings per cell, supercells of some thousands of spins): 28 s on 16 vCPUs (AMD EPYC).", "Together these used 340 vCPU-hours."]}}